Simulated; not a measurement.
{"formula": "Si3N4", "space_group": "P6_3/m", "property": "a dopant's or impurity's charge states, levels and formation energy", "of": {"defect": "interstitial Pd"}, "series": ["Guests between the atoms in Si3N4 (P6_3/m)", "Pd between the atoms in different crystals"], "results": {"r²SCAN": {"method": {"name": "r²SCAN supercell at one k-point, searched from several starting structures in PBEsol, corrected for its size, and set against HSE06's band edges, with the energies of the states that are stable or nearly so from a larger supercell of 168 atoms", "program": "VASP 6.6.1 for the supercells and the alignment of the band edges, and our DFT code for the host's permittivities, gap in HSE06 and competing phases, with our own scripts for the search, the relaxations and the size correction", "known_error": "As it's run here, against 10 measured levels of interstitials (all in Si or Ge), this method was 0.08 eV off on average, or 7% of the gap (18% at worst), where guessing mid-gap is 27% off. Any that it didn't find in the gap (2) count as at its edge. That passed our mark. As it's run here, against 33 measured levels of 4d and 5d metals on a site (21 in Si or Ge), this method was 0.18 eV off on average, or 14% of the gap (35% at worst), and mostly too high, where guessing mid-gap is 26% off. Any that it didn't find in the gap (5) count as at its edge. That passed our mark. The tests of the method as it's run here weren't blind: the calculation, and our rules for which values count, were refined after results on those cases had been seen, though nothing was fitted to them. Formation energies were checked only for 8 interstitial 3d metals in Si, and were 0.43 eV (16%) from measured ones on average, and mostly too low.", "formation_energies": "They are VASP's, all lowered by 0.06 eV, which is our DFT code's difference from it on single points at a charge of 0, each with its own elements. That is because VASP's PAW files here are lighter."}, "values": {"host_band_gap_in_HSE06_eV": 5.77, "stable_charges": [2, 1, 0, -2], "further_charges_may_be_stable": true, "transition_levels": [{"charges": "+2/+1", "above_valence_band_eV": 0.68, "below_conduction_band_eV": 5.08}, {"charges": "+1/0", "above_valence_band_eV": 1.8, "below_conduction_band_eV": 3.97}, {"charges": "0/-2", "above_valence_band_eV": 5.08, "below_conduction_band_eV": 0.68}], "formation_energy_with_fermi_level_at_valence_band_top_eV": {"+2": 0.65, "+1": 1.33, "0": 3.13, "-1": 8.35, "-2": 13.3}, "formation_energy_with_fermi_level_in_mid_gap_eV": 3.13, "growth_for_these_energies": {"favours_the_defect": "most", "chemical_potentials_from_elements_at_0_K_eV": {"Pd": -0.28}, "in_equilibrium_with": ["N₂ gas at 1000 K and 1 bar", "solid Pd₃Si from the Materials Project"]}, "unpaired_electrons": {"+2": 2, "+1": 1, "0": 0, "-2": 0}, "capture_of_a_carrier": {"charge_before": 1, "captures": "electron", "zero_phonon_line_eV": 3.97, "relaxation_energy_eV": 0.99, "mean_phonon_energy_meV": null, "huang_rhys_factor": null, "classical_barrier_to_nonradiative_capture_eV": null, "emission_peak_if_radiative_eV": 2.97, "emission_width_at_300_K_eV": null}}, "bader_charges": {"method": "Bader's partition of r²SCAN's density in our DFT code, on VASP's structures and spins, in units of e. They are usually much smaller than formal charges.", "by_the_cell's_charge": {"+2": {"guest": 0.71, "nearest_neighbours": [{"element": "Si", "count": 6, "mean_charge": 3.21, "in_the_perfect_crystal": 3.22}, {"element": "N", "count": 6, "mean_charge": -2.27, "in_the_perfect_crystal": -2.41}]}, "+1": {"guest": 0.43, "nearest_neighbours": [{"element": "Si", "count": 6, "mean_charge": 3.21, "in_the_perfect_crystal": 3.22}, {"element": "N", "count": 6, "mean_charge": -2.35, "in_the_perfect_crystal": -2.41}]}, "0": {"guest": -0.02, "nearest_neighbours": [{"element": "Si", "count": 3, "mean_charge": 3.19, "in_the_perfect_crystal": 3.22}, {"element": "N", "count": 9, "mean_charge": -2.4, "in_the_perfect_crystal": -2.41}]}, "−2": {"guest": -0.8, "nearest_neighbours": [{"element": "Si", "count": 4, "mean_charge": 2.98, "in_the_perfect_crystal": 3.22}, {"element": "N", "count": 7, "mean_charge": -2.39, "in_the_perfect_crystal": -2.41}]}}}, "second_code": {"method": "Our DFT code repeated the stable states in r²SCAN as single points on VASP's structures and spins, with its own PAW files and its own energies of the elements. It then searched each for a lower electronic state, with the spin free and the atoms held. The structures, the band edges, any change in a larger supercell and any hydrogen-like estimate are taken from the first calculation, so those aren't checked.", "levels_above_valence_band": {"(+2/+1)": {"VASP_eV": 0.68, "dft_eV": 0.67, "difference_as_percent_of_the_gap": -0.2}, "(+1/0)": {"VASP_eV": 1.8, "dft_eV": 1.8, "difference_as_percent_of_the_gap": 0.1}, "(0/−2)": {"VASP_eV": 5.08, "dft_eV": 5.09, "difference_as_percent_of_the_gap": 0.2}}, "formation_energy_from_the_elements_in_mid_gap": {"VASP_eV": 2.91, "dft_eV": 2.85, "difference_as_percent": -2.0}, "search_by_charge": {"+2": "It found no state more than 0.05 eV lower.", "+1": "It found no state more than 0.05 eV lower.", "0": "It found no state more than 0.05 eV lower.", "−2": "It found no state more than 0.05 eV lower."}}, "g0w0": {"method": "Our DFT code ran G₀W₀ from r²SCAN, without spin–orbit coupling, on the host's own cell, with a k-mesh of 5×2×2, and on the defect's closed shells, with the supercell's 84 sites and one k-point. A closed shell's quasiparticle gives the level with the atoms held, and our own code corrects that for the cell's size, taking its charge as a point. VASP's energy of the relaxation that follows is added where an electron leaves, and subtracted where one arrives. A level that takes several electrons at once is the mean of its steps. These levels weren't converged in the cell's size or checked against measurements, and a d or f level can depend strongly on the functional from which G₀W₀ starts.", "host's_gap_eV": 6.63, "levels": {"(+1/0)": {"r²SCAN's_level_as_percent_of_HSE06's_gap": 31, "G₀W₀'s_level_above_its_valence_band_eV": 2.12, "as_percent_of_its_gap": 32, "steps": [{"from_charge": 0, "to_charge": 1, "G₀W₀'s_level_with_the_atoms_held_eV": 1.24, "r²SCAN's_relaxation_energy_eV": 0.89}]}, "(0/−2)": {"r²SCAN's_level_as_percent_of_HSE06's_gap": 88, "G₀W₀'s_level_above_its_valence_band_eV": 5.44, "as_percent_of_its_gap": 82, "steps": [{"from_charge": 0, "to_charge": -1, "G₀W₀'s_level_with_the_atoms_held_eV": 6.45, "r²SCAN's_relaxation_energy_eV": 0.82, "change_in_a_larger_supercell_eV": 0.02}, {"from_charge": -2, "to_charge": -1, "G₀W₀'s_level_with_the_atoms_held_eV": 3.54, "r²SCAN's_relaxation_energy_eV": 1.62, "change_in_a_larger_supercell_eV": 0.08}]}}}}, "HSE06": {"method": {"name": "HSE06 supercell at one k-point, with the atoms relaxed from where r²SCAN left them after a search in PBEsol, and corrected for its size, with r²SCAN's changes of energy in a larger supercell of 168 atoms", "program": "Our DFT code, after the semilocal runs in VASP 6.6.1, with our own scripts for the search, the relaxations and the size correction", "known_error": "As it's run here, against 9 measured levels of interstitials (all in Si or Ge), this method was 0.13 eV off on average, or 12% of the gap (28% at worst), where guessing mid-gap is 26% off. Any that it didn't find in the gap (2) count as at its edge. That missed our pass mark, since it lacked over a fifth of the levels. It gave no value for 1 more. As it's run here, against 33 measured levels of 4d and 5d metals on a site (21 in Si or Ge), this method was 0.12 eV off on average, or 10% of the gap (32% at worst), and mostly too high, where guessing mid-gap is 26% off. Any that it didn't find in the gap (6) count as at its edge. That passed our mark. The tests of the method as it's run here weren't blind: the calculation, and our rules for which values count, were refined after results on those cases had been seen, though nothing was fitted to them."}, "values": {"host_band_gap_eV": 5.77, "stable_charges": [2, 1, 0, -2], "further_charges_may_be_stable": true, "transition_levels": [{"charges": "+2/+1", "above_valence_band_eV": 0.35, "below_conduction_band_eV": 5.42}, {"charges": "+1/0", "above_valence_band_eV": 1.75, "below_conduction_band_eV": 4.02}, {"charges": "0/-2", "above_valence_band_eV": 5.1, "below_conduction_band_eV": 0.67}], "capture_of_a_carrier": {"charge_before": 1, "captures": "electron", "zero_phonon_line_eV": 4.02, "relaxation_energy_eV": 1.01, "mean_phonon_energy_meV": null, "huang_rhys_factor": null, "classical_barrier_to_nonradiative_capture_eV": null, "emission_peak_if_radiative_eV": 3.01, "emission_width_at_300_K_eV": null}}}, "DD-RSH-CAM": {"method": {"name": "DD-RSH-CAM supercell at one k-point, with the atoms relaxed from where r²SCAN left them after a search in PBEsol, and corrected for its size, with r²SCAN's changes of energy in a larger supercell of 168 atoms", "program": "Our DFT code, after the semilocal runs in VASP 6.6.1, with our own scripts for the search, the relaxations and the size correction", "known_error": "As it's run here, against 9 measured levels of interstitials (all in Si or Ge), this method was 0.23 eV off on average, or 20% of the gap (54% at worst), and mostly too high, where guessing mid-gap is 26% off. Any that it didn't find in the gap (2) count as at its edge. That missed our pass mark, since it lacked over a fifth of the levels. It gave no value for 1 more. As it's run here, against 31 measured levels of 4d and 5d metals on a site (21 in Si or Ge), this method was 0.17 eV off on average, or 13% of the gap (32% at worst), and mostly too high, where guessing mid-gap is 25% off. Any that it didn't find in the gap (6) count as at its edge. That passed our mark. It gave no value for 2 more. The tests of the method as it's run here weren't blind: the calculation, and our rules for which values count, were refined after results on those cases had been seen, though nothing was fitted to them."}, "values": {"host_band_gap_eV": 6.87, "stable_charges": [2, 1, 0, -2], "further_charges_may_be_stable": true, "transition_levels": [{"charges": "+2/+1", "above_valence_band_eV": 0.89, "below_conduction_band_eV": 5.99}, {"charges": "+1/0", "above_valence_band_eV": 2.61, "below_conduction_band_eV": 4.26}, {"charges": "0/-2", "above_valence_band_eV": 5.97, "below_conduction_band_eV": 0.9}], "capture_of_a_carrier": {"charge_before": 1, "captures": "electron", "zero_phonon_line_eV": 4.26, "relaxation_energy_eV": 1.01, "mean_phonon_energy_meV": null, "huang_rhys_factor": null, "classical_barrier_to_nonradiative_capture_eV": null, "emission_peak_if_radiative_eV": 3.25, "emission_width_at_300_K_eV": null}}}}, "agreement": "The functionals r²SCAN, HSE06 and DD-RSH-CAM agree that this defect can turn positive (a donor level) or negative (an acceptor level), and that it is stable at a charge of +2, +1, 0 and −2. A level counts here however deep it is, and needn't dope the crystal. Further charges may be stable in each. Of the levels that can be compared, (+1/0) differs most: r²SCAN, HSE06 and DD-RSH-CAM put it 31%, 30% and 38% of the way up their gaps, and differ by 8% of the gap. These results aren't independent: the hybrids start from r²SCAN's structures and spins, or from each other's, and try no other charge, and r²SCAN takes HSE06's band edges.", "formation_energy_from_the_elements_in_mid_gap": {"about": "The guest comes from its element at 0 K, and any atom that it replaces returns to its own, so no compound limits their chemical potentials. The Fermi level is in the middle of HSE06's gap, and each method has its own lowest charge there. The elements have r²SCAN's structures and magnetic orders in each method, but for weak moments and moves worth under 0.05 eV, and any change that r²SCAN found in a larger supercell is added in each. Unless it's noted otherwise, the r²SCAN and rev-vdW-DF2 values are VASP's, shifted by our DFT code's difference from it on single points in r²SCAN. The HSE06 value comes from the same code and supercells as its levels, with no dispersion forces. The rev-vdW-DF2 value comes from single points in VASP on r²SCAN's structures and spins, at each charge within 0.5 eV of the lowest in r²SCAN. HSE06's and rev-vdW-DF2's formation energies haven't been checked against measurements. HSE06's value rests on elemental Pd, and a hybrid is poorly suited to a metal with partly filled d bands.", "r²SCAN": {"program": "VASP, shifted towards our DFT code", "charge": 0, "energy_eV": 2.85}, "HSE06": {"program": "our DFT code", "charge": 0, "energy_eV": 2.45, "by_charge_with_fermi_level_at_valence_band_top_eV": {"+2": 0.36, "+1": 0.71, "0": 2.45, "−2": 12.65}}, "rev-vdW-DF2": {"program": "VASP, shifted towards our DFT code", "charge": 0, "energy_eV": 2.59}, "agreement": {"on_the_sign": "they agree", "spread_eV": 0.4, "spread_as_percent_of_the_mean_size": 15}}, "explaining_quantities": {"about": "These are for the first supercell, and the charges that came out stable, except those whose energy is only an estimate. Each functional relaxes from the last one's structure, and stops once it's predicted to gain under 8 meV more (16 in r²SCAN, after its first step), so distances may be a few hundredths of an Å off its own minimum, or still the last one's. One k-point can split bonds that should be equal, by as much as 6% for a soft centre in a narrow gap, and so a splitting of that size doesn't show a real distortion. A guest's move off its site may be false too. Orbitals are Kohn–Sham ones at the supercell's one k-point, which misses the band edges, and count from that functional's own valence-band top with no correction for the cell's charge, so they aren't transition levels. The nearest atoms needn't all be bonded.", "host_band_edges_on_r²SCAN's_structure_with_the_mean_potentials_aligned": {"r²SCAN": {"valence_band_top_eV": 0.0, "conduction_band_bottom_eV": 4.98}, "HSE06": {"valence_band_top_eV": -0.69, "conduction_band_bottom_eV": 5.08}}, "host_static_permittivity_in_r²SCAN_principal_values": [7.8, 7.8, 7.8], "r²SCAN": {"moments_and_shares": "within VASP's atomic spheres", "by_charge": {"+2": {"nearest_atoms_Å": {"N": [2.42, 2.42, 2.42, 2.42, 2.42, 2.42], "Si": [2.84, 2.84, 2.84, 2.84, 2.84, 2.84]}, "largest_move_of_a_host_atom_Å": 0.09, "the_cell's_moment_μB": 2, "moment_on_the_guest_μB": 1.09, "highest_filled_orbital": {"eV": -0.33, "percent_on_the_guest": 12}, "lowest_empty_orbital": {"eV": 0.68, "percent_on_the_guest": 66}}, "+1": {"nearest_atoms_Å": {"N": [2.42, 2.42, 2.52, 2.53, 2.54, 2.54], "Si": [2.81, 2.82, 2.82, 2.82, 2.84, 2.84]}, "largest_move_of_a_host_atom_Å": 0.09, "the_cell's_moment_μB": 1, "moment_on_the_guest_μB": 0.71, "highest_filled_orbital": {"eV": 0.79, "percent_on_the_guest": 74}, "lowest_empty_orbital": {"eV": 1.41, "percent_on_the_guest": 77}}, "0": {"nearest_atoms_Å": {"N": [2.41, 2.41, 2.42, 2.87, 2.87, 2.87, 2.87, 2.87, 2.88], "Si": [2.67, 2.69, 2.69]}, "largest_move_of_a_host_atom_Å": 0.07, "the_cell's_moment_μB": 0, "highest_filled_orbital": {"eV": 1.16, "percent_on_the_guest": 80}, "lowest_empty_orbital": {"eV": 4.85, "percent_on_the_guest": 48}}, "-2": {"nearest_atoms_Å": {"Si": [2.39, 2.52, 2.52, 2.58], "N": [2.61, 2.67, 2.78, 2.81, 2.83, 2.87, 2.87]}, "largest_move_of_a_host_atom_Å": 0.83, "the_cell's_moment_μB": 0, "highest_filled_orbital": {"eV": 2.34, "percent_on_the_guest": 38}, "lowest_empty_orbital": {"eV": 4.48, "percent_on_the_guest": 29}}}}, "HSE06": {"moments_and_shares": "Hirshfeld's and Voronoi's, in our DFT code", "by_charge": {"+2": {"nearest_atoms_Å": {"N": [2.4, 2.4, 2.4, 2.4, 2.4, 2.4], "Si": [2.84, 2.83, 2.84, 2.84, 2.84, 2.84]}, "largest_move_of_a_host_atom_Å": 0.11, "the_cell's_moment_μB": 2, "moment_on_the_guest_μB": 1.15, "highest_filled_orbital": {"eV": -0.37, "percent_on_the_guest": 3}, "lowest_empty_orbital": {"eV": 1.72, "percent_on_the_guest": 56}}, "+1": {"nearest_atoms_Å": {"N": [2.4, 2.4, 2.52, 2.52, 2.54, 2.54], "Si": [2.81, 2.81, 2.82, 2.82, 2.83, 2.83]}, "largest_move_of_a_host_atom_Å": 0.11, "the_cell's_moment_μB": 1, "moment_on_the_guest_μB": 0.73, "highest_filled_orbital": {"eV": 0.45, "percent_on_the_guest": 51}, "lowest_empty_orbital": {"eV": 2.79, "percent_on_the_guest": 70}}, "0": {"nearest_atoms_Å": {"N": [2.42, 2.42, 2.42, 2.87, 2.87, 2.87, 2.87, 2.87, 2.88], "Si": [2.68, 2.68, 2.68]}, "largest_move_of_a_host_atom_Å": 0.07, "the_cell's_moment_μB": 0, "highest_filled_orbital": {"eV": 1.03, "percent_on_the_guest": 64}, "lowest_empty_orbital": {"eV": 5.8, "percent_on_the_guest": 24}}, "-2": {"nearest_atoms_Å": {"Si": [2.39, 2.51, 2.52, 2.6], "N": [2.61, 2.65, 2.8, 2.82, 2.84, 2.85, 2.85]}, "largest_move_of_a_host_atom_Å": 0.85, "the_cell's_moment_μB": 0, "highest_filled_orbital": {"eV": 2.53, "percent_on_the_guest": 23}, "lowest_empty_orbital": {"eV": 5.23, "percent_on_the_guest": 15}}}}, "DD-RSH-CAM": {"moments_and_shares": "Hirshfeld's and Voronoi's, in our DFT code", "by_charge": {"+2": {"nearest_atoms_Å": {"N": [2.39, 2.39, 2.39, 2.39, 2.39, 2.39], "Si": [2.84, 2.84, 2.84, 2.84, 2.84, 2.84]}, "largest_move_of_a_host_atom_Å": 0.12, "the_cell's_moment_μB": 2, "moment_on_the_guest_μB": 1.27, "highest_filled_orbital": {"eV": -0.41, "percent_on_the_guest": 0}, "lowest_empty_orbital": {"eV": 3.21, "percent_on_the_guest": 61}}, "+1": {"nearest_atoms_Å": {"N": [2.4, 2.4, 2.52, 2.52, 2.54, 2.54], "Si": [2.81, 2.81, 2.82, 2.82, 2.84, 2.84]}, "largest_move_of_a_host_atom_Å": 0.11, "the_cell's_moment_μB": 1, "moment_on_the_guest_μB": 0.79, "highest_filled_orbital": {"eV": 0.21, "percent_on_the_guest": 43}, "lowest_empty_orbital": {"eV": 4.63, "percent_on_the_guest": 73}}, "0": {"nearest_atoms_Å": {"N": [2.42, 2.42, 2.43, 2.86, 2.86, 2.86, 2.86, 2.87, 2.87], "Si": [2.68, 2.68, 2.69]}, "largest_move_of_a_host_atom_Å": 0.06, "the_cell's_moment_μB": 0, "highest_filled_orbital": {"eV": 0.97, "percent_on_the_guest": 63}, "lowest_empty_orbital": {"eV": 6.99, "percent_on_the_guest": 20}}, "-2": {"nearest_atoms_Å": {"Si": [2.4, 2.5, 2.5, 2.63], "N": [2.64, 2.65, 2.79, 2.79, 2.8, 2.81, 2.83]}, "largest_move_of_a_host_atom_Å": 0.88, "the_cell's_moment_μB": 0, "highest_filled_orbital": {"eV": 2.75, "percent_on_the_guest": 22}, "lowest_empty_orbital": {"eV": 6.24, "percent_on_the_guest": 16}}}}}, "structure": {"host": {"relaxed_in": "r²SCAN", "relaxed_by": "our DFT code", "cell": {"a": 7.606, "c": 2.906}, "sites": [["Si", "6h", 0.1754, 0.406, 0.25], ["N", "2c", "1/3", "2/3", 0.25], ["N", "6h", 0.3303, 0.2991, 0.25]], "starting_structure": "a measured one from the Crystallography Open Database"}, "defect_in_r²SCAN": {"supercell_vectors_Å": [[3.803, -6.587, 5.812], [-7.606, 0.0, 5.812], [-3.803, -6.587, -5.812]], "the_16_nearest_atoms_from_the_guest_by_charge_Å": {"+2": [["N", 0.98, -2.1, 0.72], ["N", 1.33, 1.9, 0.72], ["N", -0.98, 2.1, -0.72], ["N", -2.31, 0.2, 0.72], ["N", -1.33, -1.9, -0.72], ["N", 2.31, -0.2, -0.72], ["Si", -2.48, 1.16, -0.76], ["Si", 2.48, -1.16, 0.75], ["Si", -2.25, -1.57, 0.75], ["Si", 2.25, 1.57, -0.75], ["Si", -0.23, 2.73, 0.75], ["Si", 0.23, -2.73, -0.76], ["N", -1.02, 2.19, 2.19], ["N", 2.41, -0.21, 2.19], ["N", -1.39, -1.98, 2.19], ["N", 1.39, 1.98, -2.19]], "+1": [["N", -2.31, 0.2, 0.71], ["N", 2.31, -0.2, -0.71], ["N", 1.37, 1.99, 0.73], ["N", -1.37, -1.99, -0.73], ["N", 1.02, -2.2, 0.72], ["N", -1.02, 2.2, -0.73], ["Si", 2.44, -1.18, 0.75], ["Si", -2.44, 1.18, -0.76], ["Si", -2.23, -1.57, 0.73], ["Si", 2.23, 1.57, -0.74], ["Si", -0.22, 2.73, 0.74], ["Si", 0.22, -2.73, -0.74], ["N", 2.4, -0.2, 2.18], ["N", -1.02, 2.19, 2.18], ["N", -2.4, 0.2, -2.19], ["N", 1.02, -2.19, -2.18]], "0": [["N", 1.39, 1.97, 0.0], ["N", -2.41, 0.21, -0.01], ["N", 1.02, -2.2, 0.0], ["Si", -0.23, 2.66, 0.0], ["Si", 2.43, -1.14, 0.0], ["Si", -2.2, -1.54, 0.0], ["N", -1.06, 2.23, 1.47], ["N", 2.46, -0.2, 1.47], ["N", -1.06, 2.23, -1.48], ["N", 2.46, -0.2, -1.47], ["N", -1.4, -2.04, 1.46], ["N", -1.4, -2.04, -1.47], ["Si", -2.43, 1.16, 1.46], ["Si", 2.22, 1.52, 1.46], ["Si", 2.23, 1.52, -1.47], ["Si", -2.43, 1.16, -1.47]], "-2": [["Si", -2.27, 0.74, 0.0], ["Si", -0.13, 2.14, 1.32], ["Si", -0.15, 2.14, -1.32], ["Si", 2.3, 1.18, 0.0], ["N", 2.54, -0.59, 0.0], ["N", -1.26, -2.35, 0.0], ["N", -1.48, 2.36, 0.0], ["N", 1.62, 1.75, -1.51], ["N", 1.63, 1.75, 1.52], ["N", -2.44, -0.24, 1.49], ["N", -2.44, -0.23, -1.49], ["Si", 0.33, -3.09, 0.0], ["N", 1.14, -2.56, 1.44], ["N", 1.15, -2.58, -1.44], ["Si", -2.13, -1.92, -1.47], ["Si", -2.14, -1.93, 1.46]]}}}, "notes": {"on all the methods": ["Charges from +4 to −2 were calculated, in a supercell of 84 atoms whose images lie 9.6 Å apart. There, at one mean-value k-point, away from Γ, VASP relaxed 86 defect structures with PBEsol, and then, with r²SCAN, the best at each charge that the defect held. A relaxation stops, often at its first step in the second functional, once it is predicted to gain under 4 meV more in the first or 8 meV in the second (16 after its first step), and that gain is counted. One that runs out of steps may have up to 50 meV left. The size correction (after Kumagai and Oba) uses a static permittivity of 7.7 to 7.8 by axis. Of the structures in PBEsol, 60 began from random places, at charges of +2, +1, 0, −1 and −2. Where PBEsol left other forms near the best there, the lowest few were relaxed in r²SCAN too. Last, four in PBEsol began from the best structure of a nearby charge. That stage, with its finds carried to nearby charges, lowered the first supercell's own state by 0.28 eV at 0 and 0.23 eV at −2. Since the first supercell's size can decide between close structures, one more of them, at a charge of +1, was relaxed in r²SCAN in a larger one too. No clearly lower state came of that.", "Only its likeliest places and some random ones were calculated, so a lower one may have been missed.", "A guest that takes a host atom's site, and leaves that atom between the others, can count as this defect too, but the search often misses such forms. The values aren't compared with those of the two as separate defects, which may cost less.", "Only the nearest neighbours are listed, so longer bonds may be left out.", "Every value leaves out spin–orbit coupling, which in r²SCAN hardly changes the host's gap.", "The host was relaxed with its symmetry kept. On a coarser k-mesh that both codes took, VASP's gap with the supercell's PAW files differs from our DFT code's in HSE06 by −0.003 eV (−0.1%), and in DD-RSH-CAM by +0.005 eV (+0.1%).", "DD-RSH-CAM's share of exact exchange comes from the electronic permittivity in r²SCAN, and wasn't made self-consistent. Fitted to the screening in the random-phase approximation on r²SCAN's bands, its inverse range is 1.46 Å⁻¹.", "The search can still miss a lower structure. In 91 settled defects of a random sample, twelve further random starting structures at each charge that they held lowered the least energy at some Fermi level by over 0.1 eV in 11, in r²SCAN's first supercell. The median of those falls was 0.4 eV (17% of the gap), and the largest 1.9 eV. Counting unstable charges too, 27 of 424 states fell by over 0.1 eV. This record's values include no such further random structures.", "At a charge of 0 and −2, the stage with random starts replaced the search's earlier state, for a gain of under 0.5 eV. That earlier state didn't go on to any larger supercell or hybrid, where it could be the lower. ", "To scale any error here, 0.1 eV is 1.7% of this crystal's gap in HSE06. The tests and other runs of ours that the methods' notes cite mostly used earlier builds of the programs."], "on r²SCAN": ["Aligned by the mean electrostatic potential, HSE06's valence-band top lies 0.69 eV below r²SCAN's, and its conduction-band bottom 0.10 eV above r²SCAN's, whose gap is 4.98 eV with the supercell's settings. Unless it is said below, a deep level stays put while those edges move, so its depth changes by that edge's shift.", "With r²SCAN, VASP also relaxed the states that are stable or nearly so in a larger supercell, of 168 atoms whose images lie 13.2 Å apart, and corrected them likewise. That changed their energies by +0.08 eV at +2, +0.02 eV at +1, +0.02 eV at 0, +0.04 eV at −1 and +0.11 eV at −2. The results include those changes, while the structures and the relaxation that follows a capture are the first cell's. Any other charge takes the change of the nearest one that was repeated. Counting from the valence-band top, the first cell alone gave (+2/+1) at 0.74 eV; (+1/0) at 1.80 eV; (0/−2) at 5.04 eV.", "The level (0/−2) takes more than one electron at once (negative U), and there the charge −1 lies 0.13 eV higher.", "At a charge of +2, with two unpaired electrons and 59% of the atoms' spin on one Pd, it has 6 N at 2.42 Å and 6 Si at 2.84 Å. At a charge of +1, with one unpaired electron and 73% of the atoms' spin on one Pd, it has 6 N at 2.42 to 2.54 Å and 6 Si at 2.83 Å. At a charge of 0, it has 9 N at 2.41 to 2.88 Å and 3 Si at 2.68 Å. At a charge of −2, it has 4 Si at 2.39 to 2.58 Å and 7 N at 2.61 to 2.87 Å, and one N atom has moved 0.8 Å away from it.", "From its element at 0 K, whatever else that would form, it costs 0.28 eV less.", "At a charge of +1 the defect can capture an electron from the conduction-band bottom, which frees 3.97 eV. The atoms then move, by 7.3 amu^½ Å in mass-weighted distance, and give 0.99 eV to phonons, so the emission peaks at 2.97 eV. Of that relaxation, 0.24 eV is the correction for the cell's size, mostly for the ions' polarisation beyond it. The motion and its forces are only those within the cell. Any error in HSE06's gap passes into these energies. So this capture's relaxation probably includes a step from one well to another, which one pair of parabolas doesn't describe, and no phonon energy, Huang–Rhys factor, barrier or width is given. This isn't the light of a transition within Pd's own d or f shells, which wasn't calculated. The electron is taken from its band's edge, though by this method it first traps itself in this crystal, by perhaps 0.28 eV, which would lower the zero-phonon line by as much. In our tests of an earlier version of this method in GaN, emission peaks were 0.15 to 0.9 eV too low, or 4 to 26% of its gap.", "Where Pd has a partly filled d or f shell, its levels are less sure, since r²SCAN misplaces such a shell. The search stops at a charge of −2, though the defect may have room for more electrons. So a level may be missing, and the formation energy too high where the Fermi level is high.", "These numbers aren't settled, and are only for information. With the Fermi level at the valence-band top, the formation energy came out at 1.18 eV at a charge of +3.", "With the Fermi level at the valence-band top, the formation energy is 2.17 eV at a charge of +4. By these runs that charge is never stable, and in a larger cell the defect may not keep it.", "N₂ is taken as no richer than at 1000 K and 1 bar, and all else is at 0 K.", "The level (+2/+1) lies inside r²SCAN's own valence band, and would leave the gap if it moved with that edge to HSE06's. HSE06 often makes so wide a gap too narrow, by a few tenths of an eV or, in the widest, by over 2 eV, so levels may lie further from one edge or both than is given, and one just inside the true gap may be missed. The edges' error also passes into the formation energies of charged states, and of those with a shallow or localised carrier.", "The chemical potentials rest on energies at 0 K in r²SCAN, by our DFT code, of the elements, the host and any competing phases, each relaxed within its symmetry and searched for lower magnetic states in small cells. Those phases were picked from lists of known and predicted crystals by earlier calculations and learned potentials' estimates, so one may have been missed. Unmeasured cells that seem to be only the host with a little of the guest weren't counted."], "on HSE06": ["Our DFT code then relaxed the perfect cell and seven of the defect's structures in HSE06, on the same lattice. The perfect cell's atoms hardly moved. The valence-band top and the gap of 5.77 eV are HSE06's by our DFT code for the crystal's own cell, whose atoms were relaxed likewise, but on a k-mesh and with its symmetry kept. That hardly changed the gap.", "At each structure's end our DFT code searched for a lower electronic state, with the net spin free. The atoms were held in that search, so it can miss a state that is lower only once they have moved. For the states that count it found none more than 0.03 eV lower.", "With r²SCAN, VASP also relaxed the states that are stable or nearly so in a larger supercell, of 168 atoms whose images lie 13.2 Å apart, and corrected them likewise. That changed their energies by +0.08 eV at +2, +0.02 eV at +1, +0.02 eV at 0, +0.04 eV at −1 and +0.11 eV at −2. HSE06 wasn't run in that cell, and its energies at those charges are given the same changes. Any other charge takes the change of the nearest one that was repeated.", "As the Fermi level rises through the gap, the defect's charge goes from +2 to +1, then 0, then −2. (+2/+1) lies 0.35 eV above the valence-band top and 5.42 eV below the conduction-band bottom. (+1/0) lies 1.75 eV above the valence-band top and 4.02 eV below the conduction-band bottom. (0/−2) lies 5.10 eV above the valence-band top and 0.67 eV below the conduction-band bottom. It takes more than one electron at once (negative U), and there the charge −1 lies 0.24 eV higher.", "Counting from the valence-band top, the study from r²SCAN's energies, in the same gap, has (+2/+1) at 0.68 eV; (+1/0) at 1.80 eV; (0/−2) at 5.08 eV.", "At a charge of +2, with two unpaired electrons and 57% of the atoms' spin on one Pd, it has 6 N at 2.40 Å and 6 Si at 2.84 Å. At a charge of +1, with one unpaired electron and 73% of the atoms' spin on one Pd, it has 6 N at 2.40 to 2.54 Å and 6 Si at 2.82 Å. At a charge of 0, it has 9 N at 2.42 to 2.88 Å and 3 Si at 2.68 Å. At a charge of −2, it has 4 Si at 2.39 to 2.60 Å and 7 N at 2.61 to 2.85 Å, and one N atom has moved 0.9 Å away from it.", "The defect's own relaxation in HSE06 gained 0.12 eV at +4, 0.07 eV at +3, 0.01 eV at +2, 0.02 eV at +1, 0.00 eV at 0, 0.01 eV at −1 and 0.02 eV at −2.", "At a charge of +1 the defect can capture an electron from the conduction-band bottom, which frees 4.02 eV. The atoms then move, by 7.4 amu^½ Å in mass-weighted distance, and give 1.01 eV to phonons, so the emission peaks at 3.01 eV. Of that relaxation, 0.24 eV is the correction for the cell's size, mostly for the ions' polarisation beyond it. The motion and its forces are only those within the cell. Any error in HSE06's gap passes into these energies. So this capture's relaxation probably includes a step from one well to another, which one pair of parabolas doesn't describe, and no phonon energy, Huang–Rhys factor, barrier or width is given. This isn't the light of a transition within Pd's own d or f shells, which wasn't calculated. This hybrid's light, as it's calculated here, wasn't checked against measurement.", "Where Pd has a partly filled d or f shell, its levels are less sure, since its starting structures and spins come from semilocal functionals, and a hybrid too can misplace such a shell. The search stops at a charge of −2, though the defect may have room for more electrons. So a level may be missing where the Fermi level is high.", "HSE06 often makes so wide a gap too narrow, by a few tenths of an eV or, in the widest, by over 2 eV, so levels may lie further from one edge or both than is given, and one just inside the true gap may be missed."], "on DD-RSH-CAM": ["Our DFT code then relaxed the perfect cell and seven of the defect's structures in DD-RSH-CAM, on the same lattice. The perfect cell's atoms moved by up to 0.01 Å, which gained 0.00 eV, and the defect's structures were given the same moves beforehand. The valence-band top and the gap of 6.87 eV are DD-RSH-CAM's by our DFT code for the crystal's own cell, whose atoms were relaxed likewise, but on a k-mesh and with its symmetry kept. That hardly changed the gap. DD-RSH-CAM's share of exact exchange falls from 100% at short range to 25% at long range, which is the inverse of the crystal's electronic permittivity, and is half way between at 0.3 Å.", "At each structure's end our DFT code searched for a lower electronic state, with the net spin free. The atoms were held in that search, so it can miss a state that is lower only once they have moved. For the states that count it found none more than 0.03 eV lower.", "With r²SCAN, VASP also relaxed the states that are stable or nearly so in a larger supercell, of 168 atoms whose images lie 13.2 Å apart, and corrected them likewise. That changed their energies by +0.08 eV at +2, +0.02 eV at +1, +0.02 eV at 0, +0.04 eV at −1 and +0.11 eV at −2. DD-RSH-CAM wasn't run in that cell, and its energies at those charges are given the same changes. Any other charge takes the change of the nearest one that was repeated.", "As the Fermi level rises through the gap, the defect's charge goes from +2 to +1, then 0, then −2. (+2/+1) lies 0.89 eV above the valence-band top and 5.99 eV below the conduction-band bottom. (+1/0) lies 2.61 eV above the valence-band top and 4.26 eV below the conduction-band bottom. (0/−2) lies 5.97 eV above the valence-band top and 0.90 eV below the conduction-band bottom. It takes more than one electron at once (negative U), and there the charge −1 lies 0.24 eV higher.", "Counting from the valence-band top, the study from r²SCAN's energies, in HSE06's gap of 5.8 eV, has (+2/+1) at 0.68 eV; (+1/0) at 1.80 eV; (0/−2) at 5.08 eV. That puts (+2/+1) 5.08 eV, (+1/0) 3.97 eV and (0/−2) 0.68 eV below HSE06's conduction-band bottom.", "At a charge of +2, with two unpaired electrons and 63% of the atoms' spin on one Pd, it has 6 N at 2.39 Å and 6 Si at 2.84 Å. At a charge of +1, with one unpaired electron and 78% of the atoms' spin on one Pd, it has 6 N at 2.40 to 2.54 Å and 6 Si at 2.81 to 2.84 Å. At a charge of 0, it has 9 N at 2.42 to 2.87 Å and 3 Si at 2.68 Å. At a charge of −2, it has 4 Si at 2.40 to 2.63 Å and 7 N at 2.64 to 2.83 Å, and one N atom has moved 0.9 Å away from it.", "The defect's own relaxation in DD-RSH-CAM gained 0.21 eV at +4, 0.56 eV at +3, 0.02 eV at +2, 0.01 eV at +1, 0.01 eV at 0, 0.01 eV at −1 and 0.06 eV at −2.", "At a charge of +1 the defect can capture an electron from the conduction-band bottom, which frees 4.26 eV. The atoms then move, by 7.4 amu^½ Å in mass-weighted distance, and give 1.01 eV to phonons, so the emission peaks at 3.25 eV. Of that relaxation, 0.25 eV is the correction for the cell's size, mostly for the ions' polarisation beyond it. The motion and its forces are only those within the cell. Any error in DD-RSH-CAM's gap passes into these energies. So this capture's relaxation probably includes a step from one well to another, which one pair of parabolas doesn't describe, and no phonon energy, Huang–Rhys factor, barrier or width is given. This isn't the light of a transition within Pd's own d or f shells, which wasn't calculated. This hybrid's light, as it's calculated here, wasn't checked against measurement.", "Where Pd has a partly filled d or f shell, its levels are less sure, since its starting structures and spins come from semilocal functionals, and a hybrid too can misplace such a shell. The search stops at a charge of −2, though the defect may have room for more electrons. So a level may be missing where the Fermi level is high."]}, "run_times": ["HSE06 single point, with a search for lower states, in our DFT code (84 atoms): 217 s on 8 vCPUs (AMD EPYC).", "HSE06 relaxation, with a search for lower states, in our DFT code, 9 runs (84 to 85 atoms): 79 to 725 s each on 8 vCPUs (AMD EPYC, Intel Xeon).", "HSE06 band edges of the host in our DFT code (14 atoms): 9 s on 16 vCPUs (AMD EPYC).", "HSE06 relaxation of the host's own cell in our DFT code (14 atoms): 15 s on 8 vCPUs (AMD EPYC).", "HSE06 band edges of the host in our DFT code (14 atoms): 36 s on 8 vCPUs (Intel Xeon).", "DD-RSH-CAM single point, with a search for lower states, in our DFT code (84 atoms): 264 s on 8 vCPUs (AMD EPYC).", "DD-RSH-CAM relaxation, with a search for lower states, in our DFT code, 9 runs (84 to 85 atoms): 142 to 1,417 s each on 8 vCPUs (AMD EPYC, Intel Xeon).", "DD-RSH-CAM band edges of the host in our DFT code (14 atoms): 12 s on 16 vCPUs (AMD EPYC).", "DD-RSH-CAM relaxation of the host's own cell in our DFT code (14 atoms): 55 s on 8 vCPUs (Intel Xeon).", "DD-RSH-CAM band edges of the host in our DFT code (14 atoms): 49 s on 8 vCPUs (Intel Xeon).", "HSE06 single point, with a search for lower states, in our DFT code (85 atoms): 10 s on one H100.", "DD-RSH-CAM single point, with a search for lower states, in our DFT code (85 atoms): 24 s on one H200.", "HSE06 single point of a reference in our DFT code (1 atoms): 34 s on 8 vCPUs (Intel Xeon).", "r²SCAN single point, with a search for lower states, in our DFT code, 5 runs (84 to 85 atoms): 31 to 107 s each on 8 vCPUs (AMD EPYC, Intel Xeon).", "r²SCAN single point of a reference in our DFT code (1 atoms): 3 s on 8 vCPUs (AMD EPYC).", "G₀W₀ of the host in our DFT code (14 atoms): 8 s on 16 vCPUs (AMD EPYC).", "G₀W₀ of a doped supercell in our DFT code, 2 runs (85 atoms): 37 to 52 s each on 16 vCPUs (AMD EPYC)."]}